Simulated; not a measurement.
{"formula": "NbCoRhIn", "space_group": "F-43m", "property": "magnetic ground state among collinear orders", "method": {"name": "r²SCAN", "program": "dft", "known_error": "On metals of V to Ni other than oxides and halides in our tests, it told rightly whether a magnet has a net moment or is an antiferromagnet in 82 of 96, made strong magnets' net moments 14% too large on average, and gave moments to 13 of 22 that have no magnetic order. Its competing phases and elements may have used any of our builds. Put on one zero, their energies agreed within 0.13 meV per atom in nine of ten, but about one magnetic run in fifty ended in another state."}, "notes": ["The moments are spins alone, and a site's is that within a sphere whose radius is about 0.4 of its atom's shortest bond.", "The polarisation is averaged over about 0.1 eV.", "r²SCAN can give a metal moments that are too large, or that the real one lacks, and can choose the wrong order."], "caution": "Some of these results are doubtful; see the notes after them.", "values": {"magnetic_order": "ferromagnetic", "kind_of_order_is_decided_in_this_method": true, "net_moment_μB_per_formula_unit": 2.0, "magnetisation_T": 0.37, "site_moments_μB": {"Nb": 0.09, "Co": 1.72, "Rh": 0.26}, "spin_polarisation_at_fermi_level_percent": 100, "whole_band_gap_of_the_insulating_spin_eV": 0.51, "list_of_orders": [{"order": "parallel spins", "energy_meV_per_magnetic_atom": 0}, {"order": "spins opposed in 1/4 of the Co–Co pairs at 4.45 Å and half at 6.29 Å", "energy_meV_per_magnetic_atom": 15.0}, {"order": "spins opposed in 2/3 of the Co–Co pairs at 4.45 Å and 1/3 at 6.29 Å", "energy_meV_per_magnetic_atom": 23}, {"order": "spins opposed in half of the Co–Co pairs at 4.45 Å and all at 6.29 Å", "energy_meV_per_magnetic_atom": 24}]}, "structure": {"cell": {"a": 6.295}, "sites": [["Nb", "4a", 0, 0, 0], ["Co", "4c", 0.25, 0.25, 0.25], ["Rh", "4d", 0.75, 0.75, 0.75], ["In", "4b", 0.5, 0.5, 0.5]], "relaxed_in": "r²SCAN", "starting_structure": "a calculated one from the Open Quantum Materials Database"}, "ground_state": {"method": "r²SCAN", "program": "dft", "energy_above_hull_meV_per_atom": 0}, "notes_on_the_results": {"notes": ["By their coarse meshes of k-points, the list's energies can be several meV off.", "This is the lowest state found from six collinear starts. The list's distances and energies, per Co, are from rougher runs with fewer k-points, on the structure relaxed from parallel spins. With the two compared states relaxed and with the full k-points, the best other state of short period (spins opposed in half of the pairs at 4.45 Å and all at 6.29 Å) lies 24 meV per Co higher. An order that turns over less often, as with two layers up and two down, or unevenly, as with one spin in four, lies closer to parallel spins, at +14.6 meV per Co with the full k-points, but isn't counted as the best other state. The list leaves out further states, from +25 up.", "It is a half-metal, with its gap in the minority spin."]}}